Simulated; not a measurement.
{"formula": "TiNbAuZn", "space_group": "Pmmm", "property": "plasma frequency and Fermi velocity", "method": {"name": "r²SCAN", "program": "The DFT code and BoltzTraP2 26.3.1", "known_error": "In our tests on 28 metals, its plasma frequencies missed the measured ones by 13% in the median and were mostly too high, most of all in the magnets Fe and FeSn, at 1.7 and 2.6 times the measured."}, "notes": ["BoltzTraP2 interpolated the bands from 1782 irreducible k-points. The sums over the Fermi surface are at 300 K, without spin–orbit coupling. The plasma frequency is Drude's, unscreened. All electrons are taken to have one mean free path λ, which isn't calculated. Correlations that make electrons heavier are left out.", "These are the figures of the magnetic order that is given, and can change much with that order."], "caution": "The crystal's structure or ground state is in some doubt; see the notes after the results.", "structure": {"cell": {"a": 3.879, "b": 4.078, "c": 4.111}, "sites": [["Ti", "1a", 0, 0, 0], ["Nb", "1f", 0.5, 0.5, 0], ["Au", "1d", 0.5, 0, 0.5], ["Zn", "1g", 0, 0.5, 0.5]], "relaxed_in": "r²SCAN", "starting_structure": "a calculated one from the Alexandria database"}, "values": {"plasma_frequency_eV": 4.65, "rms_fermi_velocity_1e5_m_per_s": 4.36, "resistivity_times_mean_free_path_1e-16_ohm_m2": 10.8, "lowest_plasma_frequency_eV": 4.28, "highest_plasma_frequency_eV": 5.27, "resistivity_times_mean_free_path_along_best_axis_1e-16_ohm_m2": 8.21, "resistivity_times_mean_free_path_along_worst_axis_1e-16_ohm_m2": 14.7}, "ground_state": {"method": "r²SCAN", "program": "dft", "energy_above_hull_meV_per_atom": 85, "magnetic_order": "antiferromagnetic", "kind_of_order_is_decided_in_this_method": false}, "notes_on_the_results": {"notes": ["The plasma frequency is 5.27 eV along b, 4.34 along a and 4.28 along c, with a root mean square of 4.65. On their own k-mesh, these sums have 0.71 states per eV and atom at the Fermi level.", "The resistivity times λ is 8.21 × 10⁻¹⁶ Ω m² along b, 11.4 along a and 14.7 along c, with a harmonic mean of 10.8.", "The remaining notes are on the crystal's structure and ground state.", "The magnetic order is undecided, since the lowest states are too close to rank with confidence. Only some starts reach its moments, and DFT often gives such a metal moments that the real one lacks, so this one's may not be real."]}, "run_times": {"this_property": ["r²SCAN single point with band energies, 9 runs (8 atoms, 1,536 k-points, spin-polarised): from 25 s (bands at 320 k-points) to 95 s (bands at 594 k-points) on 16 vCPUs, summing to 6.2 min.", "BoltzTraP2, band interpolation and Boltzmann transport, 4 runs (8 atoms): from 6 s (16 bands, 97 irreducible k-points) to 38 s (18 bands, 1,782 irreducible k-points) on 4 vCPUs (AMD EPYC), summing to 70 s.", "Together these used 1.7 vCPU-hours."]}}